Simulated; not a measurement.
{"formula": "GdRu2", "space_group": "P6_3/mmc", "property": "a structure, formation energy and energy above competing phases from up to four learned potentials", "method": {"name": "a look by learned potentials, starting from the crystal as relaxed in r²SCAN", "program": "UPET 0.3.1; MACE 0.3.16; ASE 3.30", "run_in": "the learned potential PET-OMATPES", "as_run": ["Learned potentials relaxed the crystal again, with its symmetry kept, so the structure and all values here come from their relaxations and not from DFT's. They give no moments and no gap. This is PET-OMATPES's structure."], "in_general": "Up to four learned potentials, and not DFT, relax the crystal, its elements and its likeliest competing phases: PET-MAD 1.6 and PET-OMATPES, which learned r²SCAN, and PET-OMat and MACE-MPA-0, which learned PBE. The first that suits it gives the values. None has dispersion or tells magnetic orders apart. For nine in ten dense, nonmagnetic crystals, volume was within 1% of r²SCAN's, and energy above competing phases within 25 meV per atom. ASE relaxes each structure, and our own scripts compare their energies. A gas is taken as a solid, with a fixed correction to r²SCAN's gas in the potentials that learned that functional."}, "notes": ["potential | learned from | space group | volume (Å³ per atom) | formation energy (eV per atom) | height above the lowest mixture (meV per atom) | height above the formula's lowest other listed structure (meV per atom)", "PET-MAD is left out, since it didn't learn Gd soundly.", "Fixed settings of the potentials' relaxations of a crystal and its competing phases, unless a run says otherwise: BFGS moves the atoms and the cell together, in steps of up to 0.15 Å, until the forces are under 0.003 eV/Å or ten energies in a row lie within 0.04 meV per atom. It stops after 300 steps, or fewer in a cell of over 20 atoms, and has then settled only if its energy moved by under 2 meV per atom in the last fifth of those steps."], "values": {"volume_in_a_learned_potential_at_its_own_relaxed_structure_in_Å³_per_atom": 17.87, "formation_energy_in_a_learned_potential_at_its_own_relaxed_structures_in_eV_per_atom": -0.276, "energy_above_competing_phases_in_a_learned_potential_at_its_own_relaxed_structures_in_meV_per_atom": -117}, "structure": {"cell": {"a": 5.271, "c": 8.928}, "sites": [["Gd", "4f", "1/3", "2/3", 0.0665], ["Ru", "2a", 0, 0, 0], ["Ru", "6h", 0.83, 0.66, 0.25]], "relaxed_in": "r²SCAN", "starting_structure": "a calculated one from the Open Quantum Materials Database"}, "notes_on_the_results": {"notes": ["Learned potentials relaxed the crystal again, with its symmetry kept, so the structure and all values here come from their relaxations and not from DFT's. They give no moments and no gap. This is PET-OMATPES's structure.", "Relaxed GdRu₂: space group P6_3/mmc, 12 atoms in the primitive cell, 17.87 Å³ per atom, 11.13 g/cm³", "{\"group\": \"P6_3/mmc\", \"cell\": {\"a\": 5.236, \"c\": 9.031}, \"sites\": [[\"Gd\", \"4f\", \"1/3\", \"2/3\", 0.0682], [\"Ru\", \"2a\", 0, 0, 0], [\"Ru\", \"6h\", 0.8301, 0.6602, 0.25]]}", "Neighbours: Gd has 12 Ru (9 at 3.09 and 3 at 3.23 Å) and 4 Gd (3 at 3.26 and 1 at 3.28 Å). Ru1 has 6 Ru at 2.73 Å and 6 Gd at 3.09 Å [icosahedron]. Ru2 has 6 Ru (2 at 2.57, 2 at 2.67 and 2 at 2.73 Å) and 6 Gd (4 at 3.09 and 2 at 3.23 Å) [icosahedron].", "PET-OMATPES | r²SCAN | P6_3/mmc | 17.87 | −0.276 | −117 | −27", "PET-OMat | PBE | P6_3/mmc | 18.05 | −0.234 | −80 | −10", "MACE-MPA-0 | PBE | P6_3/mmc | 18.11 | −0.274 | −105 | −14", "Each potential's energies are on its own scale. It relaxed the elements too, and the listed phases that were likeliest to compete: 7 compounds of other formulas and one other structure of this formula. In PET-OMATPES the energy above these competing phases is −117 meV per atom, which is the height above the mixture.", "In PET-OMATPES, the lowest mixture is 67% GdRu (structure by analogy, space group Pm-3m) and 33% elemental Ru (space group P6_3/mmc), by atoms. In PET-OMat, it is 58% Gd₄Ru₃ (structure by analogy, space group C2/m) and 42% elemental Ru (space group P6_3/mmc), by atoms. In MACE-MPA-0, it is 56% Gd₃Ru₂ (structure by analogy, space group I4/mmm) and 44% elemental Ru (space group P6_3/mmc), by atoms. In each potential, the formula's lowest other listed structure is GdRu₂ (from the Materials Project, space group Fd-3m).", "Relaxing the crystal took 9 steps in PET-OMATPES (from PET-OMat's result), 9 steps in PET-OMat and 9 steps in MACE-MPA-0."]}, "run_times": {"this_calculation": ["The learned potentials MACE-MPA-0, PET-OMat and PET-OMATPES, relaxation in each, 12 runs: from 19 s (2 atoms) to 92 s (40 atoms) on 4 vCPUs (AMD EPYC), summing to 9.9 min.", "The learned potentials MACE-MPA-0, PET-MAD, PET-OMat and PET-OMATPES, relaxation in each (2 atoms): 20 s on 4 vCPUs (Intel Xeon).", "Together these used 41 vCPU-minutes."]}}